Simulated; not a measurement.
{"film": "amorphous SiO₂ of ordinary density, built by bond switching", "guest": "W", "charge": "0", "method": "Plane-wave PAW DFT in our DFT code, at Γ, in fixed periodic cells with one added atom of the guest. Many starts were proposed by a learned potential, and r²SCAN found every structure here, with a cutoff of 330 eV, coarse grids and a held total spin. Energies are single points at those structures, with a free spin and the program's search for lower electronic states, in r²SCAN, r²SCAN+rVV10 and PBEsol at 570 eV, and in HSE06 and DD-PBE0 at 510 eV. (The cutoffs are smooth, and the program's warnings quote their upper ends, 10% higher.) Another method may prefer another site, spin or path than r²SCAN's. DD-PBE0 is PBE0 with 1/ε∞ of exact exchange, here 0.47. A full shell with a wide gap was tested for a magnetic state only in r²SCAN. There is no spin–orbit coupling, and no thermal or zero-point term. A cell's highest filled and lowest empty Kohn–Sham levels are given where they lie at the guest, shifted for its images, which can put them outside the gap.", "cells": "The film is modelled by 5 periodic cells, with no surface, which were chosen from 12 for a low energy and a wide gap. Each was built from chosen groups, with no dangling bond, by Wooten, Winer and Weaire's bond switching on our own rough springs, at a chosen 2.2 g/cm³, so its chemistry is assumed, and a deposited film has more defects. The learned potential PET-MAD-S 1.6 then relaxed each, with or without a brief anneal, and kept whichever of 50 or more local disturbances lowered it, and r²SCAN+rVV10 relaxed it to zero stress. This record uses 2 of them.", "check_against_measurements": "This film and charge haven't been checked. In the method's main check, which it missed, singly charged ions' barriers in SiO₂ and As₂Se₃ were about a quarter too low. Six looser comparisons were from 56% too low to 31% too high, and four disputed or doubtful measurements were missed by factors of 2 to 9.", "known_errors": "Cells' barriers scatter by a median 21% of their mean. A missed chain leaves a barrier too high, and a missed site too low. Searched twice as hard from another seed, 11 barriers under 2.8 eV moved by a mean of 7% (37% at worst). Higher ones are usually too high: 11 moved by a mean of 12% (39% at worst), mostly downwards. The RPA, at r²SCAN's structures, differed from 113 full shells' barriers by a mean of 4%, and VASP's r²SCAN from 14 barriers by 1%. In cells four times as large, 9 barriers at charge +1 moved by a mean of 1.4%, and 3 other saddles weren't found again. Real films have rarer and deeper traps, and other defects, than a few small cells do.", "film_alone": {"atoms_in_a_cell": {"Si": 36, "O": 72}, "density_g_per_cm3": 2.27, "r²SCAN_permittivity_at_Γ_as_a_median_of_three_cells": {"static": 3.81, "optical": 2.13}, "gap_at_Γ_eV": {"r²SCAN": 6.45, "r²SCAN+rVV10": 6.32, "PBEsol": 5.72, "HSE06": 7.55, "DD-PBE0": 10.63}}, "definitions": "A cell's barrier is the highest top on the lowest chain of hops found that takes the guest from its lowest site to a site at least 10 Å away, and counts from the lowest site. The search, in r²SCAN, pulled the guest from the low sites in many directions, ran elastic bands between some of them, converged the saddles that mattered, and relaxed to both sides of each. The other methods were run only at the first site and r²SCAN's one or two highest tops, so they can miss their own highest. It's that atom's own barrier, with no field and no other defect. The charge is the whole cell's, and the barrier has no correction for its images. The film's strain energy is that of its atoms as they stand, with the guest taken away, over the untouched film. Its lasting change compares the last site with the first, each emptied and relaxed. Two of the film's atoms count as bonded up to 0.33 Å over their covalent radii's sum, unless both are Si, Ge, B or P and they share two or more N, O or C neighbours. A bond is listed as broken or made only if their distance also changes by over 0.5 Å, and a metal's contacts with metals, Si or Ge aren't listed.", "this_charge's_mean_energy_over_the_stablest_at_mid-gap_eV": {"r²SCAN": 0.0, "HSE06": 0.29}, "mean_barrier_eV": {"r²SCAN+rVV10": 3.64, "PBEsol": 3.36, "HSE06": 3.56, "DD-PBE0": 3.75}, "methods_spread_percent_of_r²SCAN's": 11, "methods_agree_on_the_cells'_order": true, "rates": {"about": "log₁₀ of the rate a second of such a move, from each method's mean barrier, with an assumed prefactor of 10¹³ a second, no field, and the film and the charge unchanged. An error of 0.2 eV is 1.5 powers of ten at 400 °C.", "100 °C": {"r²SCAN": -36.0, "r²SCAN+rVV10": -36.2, "PBEsol": -32.4, "HSE06": -35.1, "DD-PBE0": -37.6, "r²SCAN's_slowest_and_fastest_cells": [-44.5, -27.6]}, "400 °C": {"r²SCAN": -14.2, "r²SCAN+rVV10": -14.3, "PBEsol": -12.2, "HSE06": -13.7, "DD-PBE0": -15.1, "r²SCAN's_slowest_and_fastest_cells": [-18.9, -9.5]}}, "by_cell": {"cell 1": {"search": "6 paths that a learned potential proposed, 240 pulls (86 of them drawing together atoms of the film that had lost a bond) and 3 bands met 178 sites and 35 converged saddles, in 13,319 force calls, of which the last 7,333 gained little or nothing.", "barrier_eV": {"PBEsol": 3.92, "HSE06": 4.12, "DD-PBE0": 4.21}, "r²SCAN": {"lowest_site": {"film's_bonds_changed": {"broken": {"Si–O": 3}, "made": {"Si–Si": 1}}, "neighbours_Å": "O 1.71, O 1.93, Si 2.51, Si 2.52, O 2.52, Si 2.64", "guest's_Bader_charge_e": 1.45, "cell's_moment_μB": 0, "highest_filled_level": {"over_the_film's_valence_edge_eV": 1.5, "share_on_the_guest": 0.4}, "lowest_empty_level": {"over_the_film's_valence_edge_eV": 4.75, "share_on_the_guest": 0.52}, "film's_strain_energy_eV": 15.21, "atoms_within_3.6_Å_of_the_guest_xyz": "O 1.43 0.43 -0.82; O -1.57 -1.12 0.10; Si -1.66 1.57 -1.04; Si 0.21 -0.08 2.51; O 1.30 -2.15 0.23; Si 0.01 2.57 0.59; O 0.28 -2.01 -2.09; Si 0.47 -3.08 -0.86; O -0.99 3.03 -0.65; O -1.21 0.50 3.05; Si -2.27 -2.57 -0.10; O -3.10 1.50 -0.26; O 0.36 -1.62 3.07; O -2.00 1.31 -2.61; O 1.41 0.76 3.18; O 1.43 3.28 0.30"}, "highest_top": {"distance_from_the_lowest_site_Å": 6.8, "film's_bonds_changed_since_then": {"broken": {"Si–Si": 1}, "made": {"Si–Si": 1, "Si–O": 1}}, "neighbours_Å": "O 1.68, O 2.09, O 2.23, O 2.33, Si 2.76", "guest's_Bader_charge_e": 1.3, "cell's_moment_μB": 0, "highest_filled_level": {"over_the_film's_valence_edge_eV": 3.51, "share_on_the_guest": 0.65}, "lowest_empty_level": {"over_the_film's_valence_edge_eV": 5.76, "share_on_the_guest": 0.49}, "film's_strain_energy_eV": 12.75, "atoms_within_3.6_Å_of_the_guest_xyz": "O -0.46 0.71 1.45; O -0.92 -1.87 -0.12; O 1.44 -1.67 -0.29; O 1.41 0.84 -1.65; Si -2.35 -1.00 -0.77; Si -1.84 1.64 -1.25; Si 0.32 -2.87 -0.52; O -2.95 0.50 -0.59; Si 0.35 0.80 -2.97; O -1.03 2.92 -0.52; O 0.18 -0.80 -3.14; O -1.05 1.54 -2.76; Si 3.03 -1.54 0.19"}, "hops": [{"top_eV": 1.27, "neighbours_at_the_top_Å": "O 1.68, O 2.31, O 2.31, Si 2.45, Si 2.48, O 2.80", "next_site_eV": 0.44, "neighbours_there_Å": "O 1.68, O 2.22, Si 2.41, Si 2.43, O 2.58", "guest_moves_Å": 1.9, "film's_largest_move_Å": 3.1}, {"top_eV": 2.16, "neighbours_at_the_top_Å": "O 1.68, O 2.08, Si 2.43, Si 2.68, O 2.72", "next_site_eV": 1.5, "neighbours_there_Å": "O 1.69, O 1.87, Si 2.48, Si 2.60, O 2.75, Si 2.80", "guest_moves_Å": 1.7, "film's_largest_move_Å": 1.8}, {"top_eV": 3.9, "neighbours_at_the_top_Å": "O 1.70, O 1.95, Si 2.47, O 2.61, O 2.84", "next_site_eV": 3.31, "neighbours_there_Å": "O 1.70, O 1.95, O 2.25, Si 2.44", "guest_moves_Å": 2.5, "film's_largest_move_Å": 1.7, "lesser_sites_passed": 1}, {"neighbours_at_the_top_Å": "O 1.68, O 2.09, O 2.23, O 2.33, Si 2.76", "next_site_eV": 3.44, "neighbours_there_Å": "O 1.70, O 1.88, O 2.19, Si 2.52", "guest_moves_Å": 3.1, "film's_largest_move_Å": 2.7, "lesser_sites_passed": 4}, {"top_eV": 3.57, "neighbours_at_the_top_Å": "O 1.70, O 1.81, Si 2.56, O 2.68", "next_site_eV": 2.56, "neighbours_there_Å": "O 1.69, O 1.88, O 2.26, Si 2.47", "guest_moves_Å": 1.7, "film's_largest_move_Å": 3.8}, {"neighbours_at_the_top_Å": "O 1.68, O 1.95, O 2.08, Si 2.57", "next_site_eV": 2.35, "neighbours_there_Å": "O 1.67, O 1.87, O 2.06, Si 2.59, Si 2.69", "guest_moves_Å": 2.1, "film's_largest_move_Å": 1.5, "lesser_sites_passed": 2}], "film's_bonds_changed_at_the_end": {"broken": {"Si–Si": 1, "Si–O": 2}, "made": {"Si–Si": 1, "Si–O": 1}}, "lasting_change_in_the_film_eV": 7.5}}, "cell 2": {"search": "8 paths that a learned potential proposed, 558 pulls (156 of them drawing together atoms of the film that had lost a bond) and 10 bands met 279 sites and 62 converged saddles, in 22,505 force calls, of which the last 7,293 gained little or nothing.", "barrier_eV": {"r²SCAN": 3.01, "r²SCAN+rVV10": 3.01, "PBEsol": 2.81, "HSE06": 3.01, "DD-PBE0": 3.29}, "r²SCAN": {"lowest_site": {"film's_bonds_changed": {"broken": {"Si–O": 2}}, "neighbours_Å": "O 1.90, O 1.94, Si 2.44, Si 2.47, O 2.59", "guest's_Bader_charge_e": 1.16, "cell's_moment_μB": 2.0, "guest's_Hirshfeld_moment_μB": 1.53, "highest_filled_level": {"over_the_film's_valence_edge_eV": 3.36, "share_on_the_guest": 0.56}, "lowest_empty_level": {"over_the_film's_valence_edge_eV": 4.75, "share_on_the_guest": 0.68}, "film's_strain_energy_eV": 10.55, "atoms_within_3.6_Å_of_the_guest_xyz": "O -0.53 0.28 -1.80; O -0.68 -0.47 1.76; Si 0.75 -2.32 0.14; Si 2.30 -0.61 -0.68; O -2.58 -0.06 0.20; Si -2.28 -0.65 1.70; O 2.18 2.22 -0.84; O 2.35 -2.21 -0.29; O 2.30 -0.45 -2.30; Si -1.49 -0.23 -3.00; O -0.06 -3.25 -0.93; O 0.71 -3.11 1.56; O -1.54 2.44 2.15"}, "highest_top": {"distance_from_the_lowest_site_Å": 2.2, "film's_bonds_changed_since_then": {"broken": {"Si–O": 1}, "made": {"Si–O": 1}}, "neighbours_Å": "O 1.95, O 2.26, Si 2.30, O 2.37, Si 2.44", "guest's_Bader_charge_e": 0.72, "cell's_moment_μB": 2.0, "guest's_Hirshfeld_moment_μB": 1.64, "highest_filled_level": {"over_the_film's_valence_edge_eV": 2.94, "share_on_the_guest": 0.65}, "lowest_empty_level": {"over_the_film's_valence_edge_eV": 4.58, "share_on_the_guest": 0.64}, "film's_strain_energy_eV": 9.9, "atoms_within_3.6_Å_of_the_guest_xyz": "O 1.10 0.29 1.58; O 0.55 0.79 -2.05; Si 1.90 0.05 -1.29; O -1.46 -1.01 -1.56; Si 0.60 -2.05 -1.19; O 2.16 -1.53 -1.66; O 0.36 -3.14 0.01; Si 0.21 2.39 -2.22; O 0.74 3.19 -0.90; O -2.10 -2.54 0.88; Si 2.66 0.25 2.12"}, "hops": [{"top_eV": 3.01, "neighbours_at_the_top_Å": "O 1.95, O 2.26, Si 2.30, O 2.37, Si 2.44", "next_site_eV": 1.19, "neighbours_there_Å": "O 1.91, O 2.28, Si 2.40", "guest_moves_Å": 4.1, "film's_largest_move_Å": 1.4, "lesser_sites_passed": 4}, {"top_eV": 2.32, "neighbours_at_the_top_Å": "O 2.17, O 2.37", "next_site_eV": 1.08, "neighbours_there_Å": "O 1.89, Si 2.44", "guest_moves_Å": 2.9, "film's_largest_move_Å": 1.3, "lesser_sites_passed": 3}, {"top_eV": 2.89, "neighbours_at_the_top_Å": "Si 2.45, O 2.55, O 2.61", "next_site_eV": 0.82, "neighbours_there_Å": "O 1.70, O 2.22, Si 2.46, Si 2.52", "guest_moves_Å": 2.2, "film's_largest_move_Å": 2.8, "lesser_sites_passed": 1}, {"top_eV": 2.76, "neighbours_at_the_top_Å": "O 2.23, Si 2.45, O 2.68, O 2.73, O 2.79, O 2.85", "next_site_eV": 1.24, "neighbours_there_Å": "O 1.89, O 2.18, Si 2.41, O 2.65", "guest_moves_Å": 4.5, "film's_largest_move_Å": 2.5, "lesser_sites_passed": 5}, {"top_eV": 2.09, "top_is": "the highest point of a pull or a band, as no saddle converged", "neighbours_at_the_top_Å": "O 1.92, O 2.12, Si 2.36, O 2.58", "next_site_eV": 0.47, "neighbours_there_Å": "O 1.89, O 1.95, Si 2.49, Si 2.58, O 2.75", "guest_moves_Å": 0.5, "film's_largest_move_Å": 0.9}, {"top_eV": 2.94, "neighbours_at_the_top_Å": "O 1.97, O 2.36, Si 2.38, O 2.42, Si 2.51, O 2.55", "next_site_eV": 1.9, "neighbours_there_Å": "O 1.92, Si 2.38, O 2.43, O 2.48", "guest_moves_Å": 1.8, "film's_largest_move_Å": 1.1, "lesser_sites_passed": 1}], "film's_bonds_changed_at_the_end": {"broken": {"Si–O": 1, "Si–Si": 1}, "made": {"Si–O": 2}}, "lasting_change_in_the_film_eV": 0.0}}}, "doubts": ["Some of these results are doubtful; see the notes after them."], "notes_on_the_results": {"doubts": ["In cell 1 the guest leaves the film damaged, so a lower way probably exists, which may be a collective one.", "In cell 2 the single points put the barrier far from the search's own, so an electronic state probably differs."]}, "run_times": ["further relaxations at one charge, in r²SCAN at the searches' cutoff, in our DFT code, 2 runs (109 atoms): 127 to 202 s each on one H100.", "a stretch of the search for hops, in r²SCAN at the searches' cutoff, in our DFT code, 5 runs (109 atoms): 315 to 4,241 s each on one H100.", "searches for saddles and their ends with a learned potential, and not DFT, 4 runs (109 atoms): 498 to 807 s each on one shared H100.", "saddles from proposed paths, in r²SCAN at the searches' cutoff, in our DFT code, 2 runs (109 atoms): 313 to 619 s each on one H100.", "single points in r²SCAN, with the search for lower states, in our DFT code, 7 runs (108 to 109 atoms): 89 to 1,992 s each on 8 vCPUs (AMD EPYC 9755).", "single points in r²SCAN, then r²SCAN+rVV10, then PBEsol, with the search for lower states, in our DFT code, 5 runs (109 atoms): 167 to 421 s each on 8 vCPUs (AMD EPYC 9755).", "single points in HSE06, then DD-PBE0, with the search for lower states, in our DFT code, 5 runs (109 atoms): 33 to 57 s each on one H100.", "relaxations of the film with the guest taken out, in r²SCAN at the searches' cutoff, in our DFT code, 2 runs (108 atoms): 364 to 517 s each on 4 vCPUs (AMD EPYC 9755)."]}